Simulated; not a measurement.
{"formula": "ScMnPt6", "space_group": "P4/mmm", "property": "phonon-limited electrical resistivity", "method": {"name": "Harmonic phonons and their coupling to each spin's electrons by linear response in PBEsol, without spin–orbit coupling, and then the Boltzmann equation with the spins held in the ground state's order, whose result our own script scales to the converged plasma energies", "program": "dft", "known_error": "It leaves out magnons and disorder of the spins, and in our tests it gave 0.24 to 0.79 times the measured resistivities of seven magnets that are ordered at 300 K, and Fe's current a polarisation of 21%, against 77% measured in a film (arXiv:2412.20531)."}, "notes": ["The mesh of phonons stands for a supercell 11 Å wide.", "The resistivity that is given without an axis is the inverse of the conductivity's mean over directions, any mean free path is a mean too, and each plasma energy a root mean square.", "The current is shared between the spins by Ziman's formula, as if only phonons scattered, and no collision flipped a spin.", "Magnons and disorder of the spins are left out. They add to the resistivity and mix the two spins' currents, the more so the nearer the ordering temperature is, which isn't calculated here. Spin–orbit coupling, which mixes the spins, is left out too, and may matter with Pt.", "A magnet's phonons are interpolated plainly, with no correction from the mesh for the Fermi surface, which can put λ a fifth or more off.", "These numbers are for spins that are held in order, which can itself make directions differ. If the real crystal orders only below 300 K, or not at all, then at 300 K its current isn't polarised, and any disordered moments may scatter more than the phonons do.", "It's in PBEsol since we don't run r²SCAN's linear response on magnets.", "The remaining notes are on the crystal's structure and ground state.", "r²SCAN can give a metal moments that are too large, or that the real one lacks, and can choose the wrong order."], "caution": "Some of these results are doubtful; see the notes after them.", "values": {"resistivity_300K_microohm_cm": 15, "resistivity_by_axis_300K_microohm_cm": {"a": 14, "c": 18}, "current_weighted_mean_free_path_300K_nm": 7.4, "currents_spin_polarisation_towards_the_majority_percent": 10, "largest_size_of_that_polarisation_along_any_direction_percent": 13, "carriers_by_spin": {"majority": {"plasma_energy_eV": 3.8, "states_at_fermi_level_per_eV_per_atom": 0.49, "electron_phonon_coupling_lambda": 0.34, "transport_electron_phonon_coupling": 0.35}, "minority": {"plasma_energy_eV": 3.3, "states_at_fermi_level_per_eV_per_atom": 0.33, "electron_phonon_coupling_lambda": 0.31, "transport_electron_phonon_coupling": 0.32}}}, "structure": {"cell": {"a": 3.942, "c": 7.91}, "sites": [["Sc", "1a", 0, 0, 0], ["Mn", "1b", 0, 0, 0.5], ["Pt", "1c", 0.5, 0.5, 0], ["Pt", "1d", 0.5, 0.5, 0.5], ["Pt", "4i", 0, 0.5, 0.2541]], "relaxed_in": "r²SCAN", "starting_structure": "a calculated one from the Alexandria database"}, "ground_state": {"method": "r²SCAN", "program": "dft", "energy_above_hull_meV_per_atom": 7, "magnetic_order": "ferromagnetic"}, "notes_on_the_results": {"notes": ["The values aren't for the structure given, but for the one to which it relaxes again in PBEsol, where its volume is 2.4% smaller. The moments within its atoms' spheres are 14% below the ground state's, and its net moment is 4.07 μB per formula unit, against the ground state's 4.62.", "Any mean free path isn't scaled to the converged plasma energies, and its convergence wasn't checked. With an eighth of the points on the mesh for the Fermi surface, the resistivity differs by up to 1%. For a spin that carries much of the current, the density of states on the mesh for the Fermi surface is 3% above the converged one, so λ is probably about as much too high. The phonons' own mesh wasn't refined. At q = (0, 0, 0.5), q = (0.5, 0, 0.5) and q = (0.5, 0.5, 0.5) in the reciprocal axes of the cell that is given, where a distortion would double the primitive cell, the phonons are merely interpolated, so an instability there could be missed."]}, "run_times": {"this_property": ["PBEsol single point, 2 runs (8 atoms, spin-polarised): 9 s (64 k-points) and 33 s (810 k-points) on 4 vCPUs (Intel Xeon).", "PBEsol relaxation (8 atoms, 294 k-points, spin-polarised, 6 steps): 32 s on 4 vCPUs (Intel Xeon).", "PBEsol DFPT electron–phonon coupling with its ground state and Boltzmann resistivity (8 atoms, 216 k-points, 8-point q-mesh, 4,096-point fine k- and q-mesh, spin-polarised): 16 min on 60 vCPUs (Intel Xeon).", "Together these used 16 vCPU-hours."]}}